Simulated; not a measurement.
{"formula": "Ta2Ru3Pt3", "space_group": "Pmmm", "property": "Mössbauer parameters", "of": {"nucleus": "99Ru"}, "method": {"name": "r²SCAN", "program": "dft", "known_error": "In our tests its isomer shifts missed 11 measured ones by 0.06 mm/s on average, of a range of 1.9."}, "notes": ["The parameters are for atoms at rest. Velocities are for the γ ray of 89.4 keV. The coupling is eQVzz, for the excited level's tabulated quadrupole moment Q of +231 mb (Stone, IAEA, INDC(NDS)-0833, 2021). A site's number counts its element's sites in the structure's order.", "The isomer shift is against Ru metal, from the density at the nucleus by a straight line that is fitted to the measured shifts of 11 sites. Four of those are complex ions, which we calculated in salts of our own choice. We haven't compared this nucleus's calculated couplings with measured ones.", "Spin–orbit coupling is left out, which can move the gradients at and beside Ta and Pt. In our tests it moved some heavy elements' by next to nothing, and Bi's in Bi₂Se₃ by over half."], "structure": {"cell": {"a": 3.9, "b": 3.985, "c": 7.673}, "sites": [["Ta", "2q", 0, 0, 0.243], ["Ru", "1b", 0.5, 0, 0], ["Ru", "1d", 0.5, 0, 0.5], ["Ru", "1e", 0, 0.5, 0], ["Pt", "1g", 0, 0.5, 0.5], ["Pt", "2t", 0.5, 0.5, 0.2491]], "relaxed_in": "r²SCAN", "starting_structure": "a calculated one from the Alexandria database"}, "values": {"sites": {"Ru1": {"isomer_shift_mm_per_s": -0.11, "quadrupole_coupling_mm_per_s": -0.2, "Vzz_1e21_V_per_m2": -2.53, "asymmetry": 0.37, "Vzz_axis": "along b"}, "Ru2": {"isomer_shift_mm_per_s": -0.28, "quadrupole_coupling_mm_per_s": -0.2, "Vzz_1e21_V_per_m2": -2.61, "asymmetry": 0.01, "Vzz_axis": "along b"}, "Ru3": {"isomer_shift_mm_per_s": -0.12, "quadrupole_coupling_mm_per_s": -0.12, "Vzz_1e21_V_per_m2": -1.57, "asymmetry": 0.06, "Vzz_axis": "along a"}}, "mean_isomer_shift_mm_per_s": -0.17}, "ground_state": {"method": "r²SCAN", "program": "dft", "energy_above_hull_meV_per_atom": 0, "magnetic_order": "none"}, "notes_on_the_results": {"notes": ["By Löwdin's projections, Ru1's d orbitals hold 7.32 electrons, and dxy + dx²−y² − (dxz + dyz)/2 − dz² is +0.03, with z along the axis of Vzz; Ru2's d orbitals hold 7.39 electrons, and dxy + dx²−y² − (dxz + dyz)/2 − dz² is +0.06, with z along the axis of Vzz; Ru3's d orbitals hold 7.30 electrons, and dxy + dx²−y² − (dxz + dyz)/2 − dz² is +0.04, with z along the axis of Vzz. These counts move charge from anions to cations, so they compare only between sites with like neighbours, and to about 0.03 electron. A positive imbalance makes Vzz more positive, but uneven p orbitals, which aren't counted, often outweigh it."]}, "run_times": {"this_property": ["r²SCAN single point with electric field gradients, 2 runs (8 atoms): 16 s (1,568 k-points) and 27 s (3,328 k-points) on 16 vCPUs (AMD EPYC).", "r²SCAN single point (8 atoms, 800 k-points): 36 s on 4 vCPUs (AMD EPYC).", "Together these used 14 vCPU-minutes."]}}